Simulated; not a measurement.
{"formula": "Sc3Se2", "space_group": "R-3m", "property": "a calculation that gave no result", "of": {"calculation": "the spins' linear response", "settings": {"transition": "Curie", "functional": "r2SCAN"}}, "method": {"name": "the spins' linear response, for the crystal as relaxed in r²SCAN", "program": "dft"}, "caution": "The crystal's structure or ground state is in some doubt; see the notes after the results.", "structure": {"cell": {"a": 3.708, "c": 27.552}, "sites": [["Sc", "3a", 0, 0, 0], ["Sc", "6c", 0, 0, 0.212], ["Se", "6c", 0, 0, 0.3929]], "relaxed_in": "r²SCAN", "starting_structure": "a calculated one from the Alexandria database"}, "ground_state": {"method": "r²SCAN", "program": "dft", "energy_above_hull_meV_per_atom": 43, "magnetic_order": "ferromagnetic"}, "notes_on_the_results": {"notes": ["The calculation in r²SCAN gave no ordering temperature. In this calculation the moments die, so there is nothing to couple.", "The remaining notes are on the crystal's structure and ground state.", "Another structure of this formula, one from Alexandria in space group Pnma, lies 23 meV per atom below the crystal.", "DFT often gives a metal weak moments that the real one lacks, so this one's may not be real."]}, "run_times": {"this_calculation": ["r²SCAN single point (10 atoms, 100 k-points, spin-polarised, light settings): 64 s on 4 vCPUs (AMD EPYC)."]}}